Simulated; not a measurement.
{"material": "amorphous SiO₂/largely crystalline HfO₂ with an oxide layer of 75% Mg and 25% Pr", "family": "dipole layers between amorphous silica and largely crystalline hafnia", "design": {"dopant": "Mg", "codopant": "Pr", "share": 25}, "added_cations_1e14_per_cm2": {"Mg": 5.44, "Pr": 1.81}, "method": "Learned potentials made this structure. NEP89 quenched the two films, and PET-MAD relaxed them, and then, with every mass set to 25 u, melted the middle of the stack at 5000 K, held it at 3200 K for 4.5 ps, cooled it to 1400 K in 9 ps and then to 100 K, and relaxed it. r²SCAN in our DFT code at 500 eV (PAW, Γ point, dipole correction) then relaxed it for up to 12 steps, towards 0.12 eV/Å. Atoms tagged 0 stayed where the potentials put them, and those tagged 2 moved as one body. The undoped stacks' and crystalline oxides' values were calculated beforehand in our DFT code, with the same PAW files. A threshold shift is the vacuum step of a blank, which is the same stack with a layer of HfO₂, less this stack's. The learned potential is poor for open 4f shells, so it melted La in place of Pr, and only the DFT relaxation tells the two apart. There Pr is trivalent, with its 4f electrons held in the core, so their levels are left out of the gap.", "check_against_measurements": "This method missed its check: for six elements, differences between mean shifts were 0.32 V off, where 0.25 was allowed and predicting no change gives 0.44. That supports a large change's direction, and not its size. The other quantities are unchecked. No measured shift was compared for Pr.", "limits": "There is no silicon channel, gate metal or fixed charge, and the layer was put at the interface by hand. The potentials have no explicit long-range electrostatics. PET-MAD's energies favour large dipoles more than r²SCAN's do, so it probably exaggerates differences between layers. The slab's free faces can set its gap. The melt's height is fixed by an assumed volume for each oxide, which the added thickness mostly repeats.", "note": "This is one small glass. Its step scatters from glass to glass by 0.6 to 1.2 V, depending on the layer, so only the mean of many is a prediction. A state's shares are as our DFT code divides it among the atoms, and another division would give other shares.", "caution": "Some of these results are doubtful; see the notes after them.", "zero_of_the_shifts": "The blank only adds HfO₂ to HfO₂, which should shift nothing, yet its vacuum step lies 0.26 ± 0.05 V from that of the stack with no layer, for an unknown cause. So the zero of these shifts is unsure by about that much, and those from the blank were mostly more negative than the measured ones.", "threshold_shift_of_all_cells_V": {"mean": -0.412, "standard_error": 0.072, "cells": 128, "mean_from_the_stack_with_no_layer": -0.147}, "r2SCAN": {"vacuum_step_hafnia_less_silica_eV": -0.61, "slab_gap_eV": 3.769, "highest_filled_state_shares": {"O": 0.94, "Si": 0.04, "Hf": 0.0, "Mg": 0.02, "Pr": 0.0}, "lowest_empty_state_shares": {"O": 0.54, "Si": 0.16, "Hf": 0.02, "Mg": 0.02, "Pr": 0.25}, "threshold_shift_V": -0.667, "largest_force_left_eV_per_angstrom": 0.33, "dopants": {"Mg": {"effective_coordination_number": 4.48, "oxygen_bond_angstrom": 2.009, "share_of_its_oxygens_on_Si": 0.61, "share_of_its_oxygens_on_Hf": 0.44}, "Pr": {"effective_coordination_number": 3.94, "oxygen_bond_angstrom": 2.331, "share_of_its_oxygens_on_Si": 0.86, "share_of_its_oxygens_on_Hf": 0.29}}, "Si_O_Si_bridges": 38, "oxygens_on_one_Si": 19, "O_O_bonds": 0}, "structure_from_the_learned_potentials": {"cell_angstrom": [10.5, 10.5, 28.0], "elements": "O O O O O O Si O Si Si Si O O O O O Si Si Si O O O O O O Si Si Si O O O Si O O O O Si O O O O Si O O O O Si Si O O Si Si O O Si O O O O O Si Si Si Si O O O Si O O O Si O O Hf O O Hf Hf Hf O O O Hf O O O O Hf O O O Hf O O Hf O O O O Hf O Hf O O Hf O O O O O O Hf Hf Hf O Hf Hf O O O Hf Hf O Hf O O O Hf O Hf O O O O O O O O Hf Hf O O Hf O Mg Mg O Pr O Pr O O Mg Mg O Mg Mg O O O", "tags": "01000110010010111010110110011101111010000110111101110000110000011010101022221112112112212212212122211122122221112211111112221112121121212122221111111111111111111", "positions_angstrom": [[2.609, 7.785, 8.08], [9.183, 3.639, 12.928], [5.663, 5.964, 8.297], [4.306, 8.141, 6.131], [8.296, 1.01, 5.968], [7.545, 8.989, 14.52], [9.45, 10.055, 11.697], [8.242, 5.737, 7.292], [5.286, 4.387, 8.23], [2.436, 1.543, 15.386], [10.488, 8.053, 6.245], [6.395, 3.799, 7.221], [4.164, 2.986, 11.932], [2.153, 3.563, 5.511], [5.161, 3.895, 9.755], [1.298, 9.837, 9.158], [3.608, 3.298, 13.419], [8.825, 5.439, 5.805], [1.267, 8.242, 8.918], [3.838, 4.085, 7.568], [5.12, 1.215, 10.112], [2.694, 4.645, 13.296], [0.274, 1.742, 5.801], [3.551, 6.434, 15.194], [1.847, 7.312, 17.18], [6.728, 1.001, 6.298], [0.624, 3.317, 6.046], [2.969, 6.209, 13.685], [7.616, 7.044, 9.579], [9.918, 0.613, 10.581], [6.477, 1.127, 7.926], [5.84, 0.168, 9.098], [2.58, 2.173, 13.899], [6.831, 9.654, 9.894], [6.784, 2.83, 11.553], [6.797, 8.0, 7.315], [0.878, 3.542, 9.221], [1.538, 8.068, 5.727], [9.853, 0.628, 7.996], [2.889, 5.972, 6.056], [6.051, 10.086, 5.874], [5.856, 3.306, 15.758], [1.264, 1.962, 9.344], [4.785, 4.361, 5.152], [8.304, 0.245, 12.584], [2.0, 4.543, 9.774], [5.389, 2.649, 10.887], [0.344, 0.64, 9.27], [9.567, 6.902, 5.507], [10.064, 3.74, 10.244], [7.388, 8.284, 10.646], [9.713, 4.416, 11.674], [9.976, 4.324, 5.476], [4.895, 9.647, 8.196], [7.15, 6.618, 8.109], [6.222, 2.207, 5.314], [4.726, 3.47, 14.587], [1.463, 7.492, 10.324], [7.487, 4.775, 5.042], [0.604, 3.731, 7.6], [3.409, 4.463, 6.034], [5.507, 8.925, 6.877], [6.265, 3.812, 5.6], [7.759, 0.067, 14.176], [5.372, 7.102, 17.234], [0.049, 7.833, 7.897], [0.872, 1.198, 15.483], [2.859, 7.511, 6.496], [9.944, 5.936, 11.803], [9.984, 9.557, 5.896], [8.954, 8.659, 11.012], [9.77, 0.587, 6.389], [8.881, 3.563, 20.944], [1.888, 8.814, 20.951], [7.131, 10.228, 21.429], [3.631, 1.168, 22.958], [0.142, 4.579, 19.28], [3.736, 0.606, 17.558], [2.022, 3.294, 18.678], [5.383, 2.315, 22.532], [8.858, 7.097, 17.476], [0.096, 9.065, 15.726], [3.637, 8.859, 22.909], [10.358, 0.334, 17.077], [7.052, 7.426, 19.106], [1.884, 6.092, 21.141], [7.134, 6.419, 22.953], [7.272, 3.565, 15.061], [7.133, 4.978, 21.428], [1.884, 3.564, 20.946], [3.463, 0.316, 15.545], [5.386, 3.561, 20.945], [3.632, 10.227, 21.432], [0.18, 7.391, 19.106], [8.883, 8.812, 20.947], [7.115, 6.022, 17.557], [0.134, 6.419, 22.955], [5.382, 0.841, 21.143], [7.133, 1.169, 22.954], [8.895, 4.551, 17.3], [0.123, 5.922, 17.619], [1.884, 4.794, 17.348], [8.882, 2.316, 22.529], [3.634, 3.61, 22.903], [10.335, 6.111, 15.593], [1.885, 7.563, 22.533], [1.884, 0.842, 21.143], [0.132, 1.17, 22.956], [3.635, 6.417, 22.954], [2.746, 2.377, 16.774], [6.527, 1.053, 14.229], [3.799, 4.75, 19.107], [0.133, 10.229, 21.432], [3.634, 4.978, 21.427], [8.865, 8.507, 18.938], [1.873, 10.237, 17.587], [5.448, 3.365, 18.826], [3.533, 6.101, 17.412], [7.016, 4.749, 19.223], [5.441, 9.942, 17.385], [3.786, 2.139, 18.996], [5.384, 7.564, 22.529], [1.883, 2.315, 22.531], [0.132, 8.86, 22.907], [5.336, 8.514, 18.853], [3.682, 9.907, 19.316], [7.107, 2.171, 19.083], [8.883, 0.839, 21.141], [1.817, 8.656, 18.838], [5.382, 8.813, 20.944], [7.139, 0.655, 17.703], [7.131, 9.968, 19.355], [5.384, 6.09, 21.139], [0.408, 2.133, 18.475], [7.131, 8.861, 22.904], [4.089, 6.626, 12.568], [7.133, 3.612, 22.905], [8.554, 9.667, 17.271], [0.13, 3.611, 22.902], [0.133, 4.979, 21.428], [8.884, 7.564, 22.532], [8.884, 6.091, 21.141], [10.454, 9.931, 19.174], [9.062, 3.165, 18.762], [0.187, 9.514, 12.585], [7.514, 2.559, 13.294], [0.162, 10.374, 14.288], [5.672, 2.062, 16.879], [3.397, 6.063, 10.41], [6.53, 7.829, 11.898], [5.891, 7.462, 14.132], [8.821, 1.712, 17.344], [1.669, 7.135, 13.471], [8.807, 4.854, 15.189], [8.839, 8.064, 15.741], [9.021, 0.588, 15.017], [1.193, 7.524, 15.332], [0.387, 7.577, 12.007], [3.557, 7.435, 18.959], [5.539, 4.492, 16.943], [7.435, 6.371, 15.446]]}, "structure_after_r2SCAN": {"cell_angstrom": [10.5, 10.5, 28.0], "elements": "O O O O O O Si O Si Si Si O O O O O Si Si Si O O O O O O Si Si Si O O O Si O O O O Si O O O O Si O O O O Si Si O O Si Si O O Si O O O O O Si Si Si Si O O O Si O O O Si O O Hf O O Hf Hf Hf O O O Hf O O O O Hf O O O Hf O O Hf O O O O Hf O Hf O O Hf O O O O O O Hf Hf Hf O Hf Hf O O O Hf Hf O Hf O O O Hf O Hf O O O O O O O O Hf Hf O O Hf O Mg Mg O Pr O Pr O O Mg Mg O Mg Mg O O O", "tags": "01000110010010111010110110011101111010000110111101110000110000011010101022221112112112212212212122211122122221112211111112221112121121212122221111111111111111111", "positions_angstrom": [[2.609, 7.785, 8.08], [9.231, 3.79, 12.952], [5.663, 5.964, 8.297], [4.306, 8.141, 6.131], [8.296, 1.01, 5.968], [7.463, 9.099, 14.448], [9.392, 9.984, 11.5], [8.242, 5.737, 7.292], [5.286, 4.387, 8.23], [2.335, 1.574, 15.161], [10.488, 8.053, 6.245], [6.395, 3.799, 7.221], [4.216, 2.94, 11.835], [2.153, 3.563, 5.511], [5.218, 3.864, 9.731], [1.301, 9.851, 9.146], [3.542, 3.329, 13.233], [8.825, 5.439, 5.805], [1.258, 8.259, 8.911], [3.838, 4.085, 7.568], [5.237, 1.175, 10.147], [2.662, 4.697, 13.043], [0.274, 1.742, 5.801], [3.703, 6.387, 14.928], [1.924, 7.332, 16.84], [6.728, 1.001, 6.298], [0.624, 3.317, 6.046], [3.026, 6.238, 13.455], [7.632, 6.942, 9.573], [9.953, 0.682, 10.582], [6.477, 1.127, 7.926], [5.883, 0.138, 9.092], [2.45, 2.252, 13.699], [6.859, 9.547, 9.772], [6.908, 2.89, 11.5], [6.797, 8.0, 7.315], [0.917, 3.554, 9.214], [1.538, 8.068, 5.727], [9.853, 0.628, 7.996], [2.889, 5.972, 6.056], [6.051, 10.086, 5.874], [5.779, 3.332, 15.535], [1.302, 1.972, 9.308], [4.785, 4.361, 5.152], [7.948, -0.167, 12.115], [2.043, 4.55, 9.72], [5.499, 2.638, 10.876], [0.362, 0.668, 9.256], [9.567, 6.902, 5.507], [10.118, 3.76, 10.26], [7.512, 8.249, 10.558], [9.716, 4.508, 11.636], [9.976, 4.324, 5.476], [4.895, 9.647, 8.196], [7.15, 6.618, 8.109], [6.222, 2.207, 5.314], [4.61, 3.521, 14.435], [1.505, 7.494, 10.292], [7.487, 4.775, 5.042], [0.604, 3.731, 7.6], [3.409, 4.463, 6.034], [5.507, 8.925, 6.877], [6.265, 3.812, 5.6], [7.508, 0.052, 13.72], [5.43, 7.116, 16.913], [0.049, 7.833, 7.897], [0.765, 1.284, 15.335], [2.859, 7.511, 6.496], [9.846, 6.044, 11.701], [9.984, 9.557, 5.896], [9.132, 8.622, 10.628], [9.77, 0.587, 6.389], [8.921, 3.51, 20.636], [1.928, 8.761, 20.643], [7.171, 10.175, 21.122], [3.671, 1.115, 22.65], [0.156, 4.572, 18.957], [3.77, 0.597, 17.259], [2.041, 3.301, 18.395], [5.423, 2.262, 22.224], [8.873, 7.103, 17.182], [0.033, 9.205, 15.484], [3.677, 8.806, 22.602], [10.427, 0.362, 17.002], [7.085, 7.378, 18.816], [1.924, 6.04, 20.834], [7.174, 6.366, 22.646], [7.209, 3.568, 14.891], [7.173, 4.925, 21.12], [1.924, 3.512, 20.639], [3.348, 0.332, 15.268], [5.426, 3.508, 20.637], [3.672, 10.174, 21.125], [0.228, 7.382, 18.764], [8.923, 8.759, 20.64], [7.16, 6.001, 17.259], [0.174, 6.366, 22.648], [5.422, 0.788, 20.836], [7.173, 1.116, 22.646], [8.959, 4.56, 16.943], [0.164, 5.935, 17.276], [1.919, 4.804, 17.046], [8.922, 2.263, 22.221], [3.674, 3.557, 22.596], [10.338, 6.244, 15.274], [1.925, 7.51, 22.226], [1.924, 0.789, 20.835], [0.172, 1.117, 22.648], [3.675, 6.364, 22.646], [2.725, 2.384, 16.535], [6.26, 1.011, 13.785], [3.809, 4.71, 18.831], [0.173, 10.176, 21.124], [3.674, 4.925, 21.12], [8.879, 8.485, 18.64], [1.917, 10.224, 17.352], [5.452, 3.323, 18.556], [3.593, 6.074, 17.104], [7.115, 4.675, 18.894], [5.469, 9.943, 17.071], [3.801, 2.104, 18.719], [5.424, 7.512, 22.222], [1.923, 2.262, 22.224], [0.172, 8.807, 22.599], [5.384, 8.496, 18.54], [3.744, 9.868, 19.004], [7.122, 2.126, 18.783], [8.923, 0.786, 20.834], [1.893, 8.601, 18.543], [5.422, 8.76, 20.637], [7.162, 0.644, 17.398], [7.149, 9.922, 19.04], [5.424, 6.037, 20.831], [0.411, 2.123, 18.259], [7.171, 8.808, 22.596], [4.151, 6.649, 12.343], [7.173, 3.559, 22.598], [8.615, 9.72, 17.02], [0.17, 3.558, 22.595], [0.173, 4.926, 21.121], [8.924, 7.512, 22.225], [8.924, 6.038, 20.834], [10.497, 9.903, 18.922], [9.046, 3.193, 18.436], [0.036, 9.489, 12.52], [7.633, 2.528, 13.274], [-0.024, 10.562, 14.094], [5.635, 2.053, 16.607], [3.453, 6.139, 10.216], [6.746, 7.795, 11.864], [5.898, 7.449, 13.98], [8.845, 1.726, 17.007], [1.767, 7.219, 13.3], [8.846, 4.854, 14.838], [8.861, 8.048, 15.434], [8.779, 0.946, 14.2], [1.181, 7.715, 15.073], [0.406, 7.608, 11.918], [3.614, 7.388, 18.663], [5.486, 4.508, 16.717], [7.488, 6.351, 15.161]]}, "notes_on_the_results": {"known_limit": "Where our DFT code holds a lanthanide's 4f shell in the core, it uses pslibrary's PAW files with an added f projector. That projector was set by agreement with VASP, so a repeat in VASP isn't wholly independent. "}, "run_times": ["melt and quench of 2 cells with the learned potential PET-MAD, 64 runs (161 atoms): 2,188 to 4,863 s each on 4 vCPUs (AMD EPYC, Intel Xeon).", "r²SCAN relaxation in our DFT code, 128 runs (161 atoms): 121 to 919 s each on 16 vCPUs (AMD EPYC, Intel Xeon).", "HSE06 single point in our DFT code, 4 runs (161 atoms): 596 to 662 s each on 16 vCPUs (AMD EPYC)."]}